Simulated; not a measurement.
{"molecule": "Co(SiH3)(CO)3", "what": "How tricarbonyl(silyl)cobalt ionises, takes up an electron and breaks into ions, in the gas", "formula": "C3H3CoO3Si", "ligands": {"SiH3": "silyl", "CO": "carbonyl"}, "about": "Each species is calculated as one molecule in vacuum, in its lowest form found. Molecules are chosen to fill series, and some have never been made.", "note": "Co(SiH3)(CO)3 has 1 further Co–H contact at a bonding distance (1.79 Å).", "series": ["The ions of M(SiH3)(CO)3, in the gas", "The ions of Co(CO)3X, in the gas", "The ions of Co(SiH3)(CO)ₙ, in the gas", "Ions by the loss of SiH3 from M(SiH3)(CO)3, in the gas", "Ions by the loss of X from Co(CO)3X, in the gas", "Ions by the loss of SiH3 from Co(SiH3)(CO)ₙ, in the gas", "Ions by the loss of CO from M(SiH3)(CO)3, in the gas", "Ions by the loss of CO from Co(CO)3X, in the gas", "Ions by the loss of CO from Co(SiH3)(CO)ₙ, in the gas"], "method": {"program": "PySCF 2.15.1, with density fitting. Our own code converges most of its orbitals, by direct minimisation, moves the atoms, and does some of its sums in a faster order.", "structures": "Relaxed in ωB97X-D3(BJ) and def2-TZVP (def2-SVP on C and H past 12 atoms), with core potentials beyond Kr, and with diffuse s and p functions for an anion. Differences of its forces gave the harmonic vibrations. Hirshfeld's charges and spins rest on spherical, spin-restricted Hartree–Fock atoms in their ground configurations, with fractional fillings.", "search": "A neutral's shapes, conformers and spins were searched with the learned potential OrbMol-v2, and then with DFT. Each ion was relaxed in its likely spins, first in def2-SVP, from the neutral's structure, from forms that the potential proposed and, with up to 8 atoms, from stretched and bent ones. It's the lowest form that any start reached, even if its bonds changed. Other isomers weren't searched for, and may lie lower. For Co(SiH3)(CO)2⁺, a low form with other bonds that the search had passed over was then tried in ωB97M-V. Whatever its spin, such a further form is given only if, with the shared terms, it's over 0.05 eV below the first in ωB97M-V, and below it in another functional too.", "energies": "Differences of single points on those structures, with all electrons and scalar relativity (X2C), in x2c-TZVPPall with diffuse s, p and d functions (on H, x2c-TZVPall with a diffuse s). Each electronic state is the lowest found in ωB97X-D3(BJ), and the other methods start from it. Open shells are unrestricted, and so is a singlet where that was found to lower it. The main method is ωB97M-V, whose VV10 term is added after convergence, and B2GP-PLYP is a double hybrid. Each species has the spin that is lowest in ωB97M-V, unless all three other functionals put another lower. PBE0, and r²SCAN more so, tend to spread a hole or an extra electron too widely, which makes such ions too stable. An anion counts only if it holds its electron, in ωB97M-V and at its own structure, since the energy of one that doesn't depends on the basis.", "CCSD(T)": "On BHandHLYP's determinant of the same state, in x2c-QZVPPall with diffuse s to f functions (on H, x2c-TZVPPall with diffuse s and p). The empty orbitals are cut to the natural ones with fillings over about 10⁻⁴, and MP2 adds the rest. The valence is correlated, with the outer core of groups 1 to 12 and the filled d shell of groups 13 and 14. It isn't extrapolated to a complete basis.", "shared_terms": "Every method's value includes the same spin–orbit shift, from two-component X2C with Boettger's screening, in a split-valence basis, with 30% exact and 70% non-collinear Slater exchange, whose spin part is scaled where a transition metal's spin would otherwise change. In tests that scaling itself lowered a state by up to 0.14 eV (2% of an ionisation energy), and which states had it isn't recorded. The shift can also miss much of a degenerate level's lowering, which matters most in small radicals of heavy metals. Adiabatic values and thresholds are for 0 K, with the same unscaled zero-point energies. Vertical ones have none. An affinity is positive where the anion lies below the neutral.", "neutrals_whose_search_was_refined_in_PBE0-D3(BJ)_in_dft": ["Co(SiH3)(CO)3", "Co(CO)3", "SiH3", "CO"]}, "checks_against_measurements": ["On 24 measured vertical ionisation energies of transition metals' compounds (d⁰ and d¹⁰ halides and oxides, metallocenes and two carbonyls), ωB97M-V is off by a mean of 0.22 eV (2.3%), which passes the limit of 5% that was set beforehand, as do its trends. It had no case like this one, so this counts as unchecked.", "On 23 measured adiabatic ionisation energies of transition metals' compounds (small oxides, carbonyls, Cp compounds and three monofluorides), ωB97M-V is off by a mean of 0.22 eV (2.9%), which passes the limit of 5% that was set beforehand, as do its trends. It had no case like this one, so this counts as unchecked.", "On 36 measured adiabatic electron affinities of transition metals' compounds (mostly oxides and carbonyls, with only two halides), ωB97M-V is off by a mean of 0.20 eV (9.8%), which passes the limit of 12% that was set beforehand, as do its trends. It had no case like this one, so this counts as unchecked.", "On 14 measured vertical detachment energies (two thirds of them of metal halides' closed-shell anions), ωB97M-V is off by a mean of 0.13 eV (2.7%), but that is too few to judge. It gave no value for 1 more. Its mean signed error is -2.0%, and its largest is 0.22 eV. Its differences between related molecules are 17% off, and 5 of the 5 that are clearly not zero have the right sign. The other methods' mean errors are PBE0-D3(BJ) 11.1% on 14, r²SCAN-D4 15.0% on 14, B2GP-PLYP-D3(BJ) 5.4% on 14, CCSD(T) 1.2% on 14.", "On 16 measured thresholds of dissociative ionisation (of halomethanes, three hydrides and three carbonyls), ωB97M-V is off by a mean of 0.25 eV (2.1%), which passes the limit of 3% that was set beforehand, as do its trends. It had no case like this one, so this counts as unchecked.", "Vertical affinities and the other thresholds have no check of their own."], "check_of_the_search": "120 of these molecules, of up to 25 atoms, were drawn at random and calculated again from other starts, with twice the search. Of 63 main-group ones, 59 kept their ionisation energies and adiabatic affinity within 0.05 eV (about 0.5% of an ionisation energy), and in 1 a value changed by over 0.2 eV or only one search found the ion. Of 57 with a transition metal, 54 kept their ionisation energies and adiabatic affinity within 0.05 eV (about 0.5% of an ionisation energy), and in none a value changed by over 0.2 eV or only one search found the ion.", "check_in_a_second_code": "Psi4 1.11 repeated ωB97M-V's single points for 56 small molecules drawn at random, from its own first guess and with no search for the electronic state. Of 99 adiabatic ionisation energies and affinities, 88 agree within 0.02 eV (about 0.2% of an ionisation energy, or 1% of an affinity), and 9 differ by over 0.1 eV. In 8 of those Psi4's total energies are the higher, as they would be if it stopped in a higher state. The median difference is 0.3 meV. ", "doubts": ["Some of these results are doubtful; see the notes after them."], "ionisation": {"vertical_ionisation_energy": {"eV": {"ωB97M-V": 7.92, "PBE0-D3(BJ)": 8.06, "r²SCAN-D4": 8.43, "B2GP-PLYP-D3(BJ)": 9.61, "CCSD(T)": 8.41}, "agreement": "They agree on its sign, and span 1.69 eV (21% of ωB97M-V's).", "of_which_eV": {"spin–orbit": 0.0}}, "adiabatic_ionisation_energy": {"the_ion_is": "rearranged", "eV": {"ωB97M-V": 7.13, "PBE0-D3(BJ)": 7.35, "r²SCAN-D4": 7.99, "B2GP-PLYP-D3(BJ)": 9.2, "CCSD(T)": 7.96}, "agreement": "They agree on its sign, and span 2.07 eV (29% of ωB97M-V's).", "of_which_eV": {"zero-point": -0.01, "spin–orbit": 0.0}}, "the_ion's_relaxation_from_the_neutral's_structure_in_ωB97M-V_eV": -0.79, "the_orbital_that_is_emptied_in_ωB97M-V": {"percent_on": {"Co 3d": 71, "C 2p": 10, "O 2p": 8}, "rms_radius_Å": 1.4, "without_that_electron_it_is_a": "doublet"}, "notes": ["Co(SiH3)(CO)3⁺ has 1 stretched or broken Co–H bond (3.02 Å).", "A spectrum is unlikely to show the adiabatic value, since that form is so unlike the neutral, and a barrier may lie between them.", "In the search's def2-SVP, the lowest form with the neutral's bonds is a doublet 0.1 eV higher, which may not be a minimum."]}, "attachment": {"vertical_electron_affinity": {"eV": {"ωB97M-V": 0.82, "PBE0-D3(BJ)": 1.06, "r²SCAN-D4": 1.2, "B2GP-PLYP-D3(BJ)": -0.78, "CCSD(T)": 0.72}, "agreement": "They disagree on its sign, and span 1.98 eV (241% of ωB97M-V's).", "of_which_eV": {"spin–orbit": 0.0}}, "adiabatic_electron_affinity": {"the_ion_is": "rearranged", "eV": {"ωB97M-V": 2.07, "PBE0-D3(BJ)": 2.23, "r²SCAN-D4": 2.35, "B2GP-PLYP-D3(BJ)": 0.61, "CCSD(T)": 1.91}, "agreement": "They agree on its sign, and span 1.74 eV (84% of ωB97M-V's).", "of_which_eV": {"zero-point": 0.04, "spin–orbit": 0.0}}, "anion's_vertical_detachment_energy": {"the_ion_is": "rearranged", "eV": {"ωB97M-V": 2.7, "PBE0-D3(BJ)": 2.88, "r²SCAN-D4": 2.89, "B2GP-PLYP-D3(BJ)": 1.45, "CCSD(T)": 2.49}, "agreement": "They agree on its sign, and span 1.44 eV (53% of ωB97M-V's).", "of_which_eV": {"spin–orbit": 0.0}}, "the_ion's_relaxation_from_the_neutral's_structure_in_ωB97M-V_eV": -1.2, "the_extra_electron's_orbital_in_the_relaxed_anion_in_ωB97M-V": {"percent_on": {"Co 3d": 30, "C 2p": 25, "Si 3p": 14, "O 2p": 12, "Co 4s": 7, "Si 3s": 4, "beyond the free atoms' filled and partly filled shells": 5}, "rms_radius_Å": 2.0, "without_that_electron_it_is_a": "singlet"}, "notes": ["Co(SiH3)(CO)3⁻ has 1 stretched or broken Co–H bond (3.23 Å).", "A spectrum is unlikely to show the adiabatic value, since that form is so unlike the neutral, and a barrier may lie between them.", "In the search's def2-SVP, the lowest form with the neutral's bonds is a doublet 0.6 eV higher, which may not be a minimum."]}, "breaking": {"a_threshold_is": "The least energy that an electron has to bring, for two parts at rest in their lowest forms. An ion can appear later than that, since no barrier or rate of breaking is calculated, and attachment happens only at the molecule's resonances, which aren't calculated either. A negative threshold means that the step gives out energy. To break a bond into neutrals or an ion pair, an electron usually has to excite the molecule first, which can take several eV more than the energy given. Only the breaks that are listed were calculated, and another, such as one within a ligand or the loss of H2 or HX, may need less.", "breaks": [{"parts": [{"species": "Co(CO)3", "name": "tricarbonylcobalt", "spins": {"Co(CO)3": "doublet", "Co(CO)3⁺": "triplet", "Co(CO)3⁻": "singlet"}, "in_ωB97M-V_eV": {"adiabatic ionisation energy": 6.86, "adiabatic electron affinity": 1.27}}, {"species": "SiH3", "name": "silyl radical", "spins": {"SiH3": "doublet", "SiH3⁺": "singlet", "SiH3⁻": "singlet"}, "in_ωB97M-V_eV": {"adiabatic ionisation energy": 7.97, "adiabatic electron affinity": 1.45}}], "thresholds": [{"bond dissociation energy at 0 K": "Co(SiH3)(CO)3 → Co(CO)3 + SiH3", "eV": {"ωB97M-V": 1.99, "PBE0-D3(BJ)": 1.96, "r²SCAN-D4": 2.31, "B2GP-PLYP-D3(BJ)": 4.14, "CCSD(T)": 2.7}, "agreement": "They agree on its sign, and span 2.18 eV (110% of ωB97M-V's).", "of_which_eV": {"zero-point": -0.15, "spin–orbit": 0.0}}, {"dissociative ionisation": "e⁻ + Co(SiH3)(CO)3 → Co(CO)3⁺ + SiH3 + 2 e⁻", "eV": {"ωB97M-V": 8.85, "PBE0-D3(BJ)": 9.17, "r²SCAN-D4": 10.12, "B2GP-PLYP-D3(BJ)": 11.13, "CCSD(T)": 10.0}, "agreement": "They agree on its sign, and span 2.28 eV (26% of ωB97M-V's).", "of_which_eV": {"zero-point": -0.18, "spin–orbit": 0.0}, "dissociation_energy_of_Co(SiH3)(CO)3⁺_into_these_in_ωB97M-V_eV": 1.72}, {"dissociative ionisation": "e⁻ + Co(SiH3)(CO)3 → Co(CO)3 + SiH3⁺ + 2 e⁻", "eV": {"ωB97M-V": 9.96, "PBE0-D3(BJ)": 10.18, "r²SCAN-D4": 10.65, "B2GP-PLYP-D3(BJ)": 12.15, "CCSD(T)": 10.79}, "agreement": "They agree on its sign, and span 2.19 eV (22% of ωB97M-V's).", "of_which_eV": {"zero-point": -0.13, "spin–orbit": 0.0}, "dissociation_energy_of_Co(SiH3)(CO)3⁺_into_these_in_ωB97M-V_eV": 2.83}, {"dissociative attachment": "e⁻ + Co(SiH3)(CO)3 → Co(CO)3⁻ + SiH3", "eV": {"ωB97M-V": 0.71, "PBE0-D3(BJ)": 0.43, "r²SCAN-D4": 0.2, "B2GP-PLYP-D3(BJ)": -0.84, "CCSD(T)": 0.48}, "agreement": "They disagree on its sign, and span 1.55 eV (218% of ωB97M-V's).", "of_which_eV": {"zero-point": -0.15, "spin–orbit": 0.0}, "dissociation_energy_of_Co(SiH3)(CO)3⁻_into_these_in_ωB97M-V_eV": 2.78}, {"dissociative attachment": "e⁻ + Co(SiH3)(CO)3 → Co(CO)3 + SiH3⁻", "eV": {"ωB97M-V": 0.54, "PBE0-D3(BJ)": 0.64, "r²SCAN-D4": 1.04, "B2GP-PLYP-D3(BJ)": 2.89, "CCSD(T)": 1.32}, "agreement": "They agree on its sign, and span 2.35 eV (435% of ωB97M-V's).", "of_which_eV": {"zero-point": -0.2, "spin–orbit": 0.0}, "dissociation_energy_of_Co(SiH3)(CO)3⁻_into_these_in_ωB97M-V_eV": 2.6}, {"ion pair": "e⁻ + Co(SiH3)(CO)3 → Co(CO)3⁺ + SiH3⁻ + e⁻", "eV": {"ωB97M-V": 7.4, "PBE0-D3(BJ)": 7.86, "r²SCAN-D4": 8.85, "B2GP-PLYP-D3(BJ)": 9.88, "CCSD(T)": 8.62}, "agreement": "They agree on its sign, and span 2.48 eV (34% of ωB97M-V's).", "of_which_eV": {"zero-point": -0.23, "spin–orbit": 0.0}}]}, {"parts": [{"species": "Co(SiH3)(CO)2", "name": "dicarbonyl(silyl)cobalt", "spins": {"Co(SiH3)(CO)2": "triplet", "Co(SiH3)(CO)2⁺": "doublet", "Co(SiH3)(CO)2⁻": "doublet"}, "in_ωB97M-V_eV": {"adiabatic ionisation energy, to Co(SiH3)(CO)2⁺ (rearranged)": 7.01, "adiabatic electron affinity": 1.75}, "notes": ["Co(SiH3)(CO)2⁺ has 1 new Co–H contact at a bonding distance (1.65 Å).", "In the search's def2-SVP, the lowest form with the neutral's bonds is a doublet 0.2 eV higher, which may not be a minimum."]}, {"species": "CO", "name": "carbon monoxide", "spins": {"CO": "singlet", "CO⁺": "doublet"}, "in_ωB97M-V_eV": {"adiabatic ionisation energy": 14.21}, "notes": ["No form of CO⁻ was found that holds its electron and lies less than 1 eV above CO, in ωB97X-D3(BJ) and without zero-point energy."]}], "thresholds": [{"bond dissociation energy at 0 K": "Co(SiH3)(CO)3 → Co(SiH3)(CO)2 + CO", "eV": {"ωB97M-V": 1.14, "PBE0-D3(BJ)": 1.46, "r²SCAN-D4": 2.26, "B2GP-PLYP-D3(BJ)": 3.43, "CCSD(T)": 2.22}, "agreement": "They agree on its sign, and span 2.29 eV (201% of ωB97M-V's).", "of_which_eV": {"zero-point": -0.17, "spin–orbit": 0.0}}, {"dissociative ionisation": "e⁻ + Co(SiH3)(CO)3 → Co(SiH3)(CO)2⁺ (rearranged) + CO + 2 e⁻", "eV": {"ωB97M-V": 8.15, "PBE0-D3(BJ)": 8.63, "r²SCAN-D4": 9.38, "B2GP-PLYP-D3(BJ)": 10.55, "CCSD(T)": 9.14}, "agreement": "They agree on its sign, and span 2.40 eV (29% of ωB97M-V's).", "of_which_eV": {"zero-point": -0.13, "spin–orbit": 0.0}, "dissociation_energy_of_Co(SiH3)(CO)3⁺_into_these_in_ωB97M-V_eV": 1.03}, {"dissociative ionisation": "e⁻ + Co(SiH3)(CO)3 → Co(SiH3)(CO)2 + CO⁺ + 2 e⁻", "eV": {"ωB97M-V": 15.35, "PBE0-D3(BJ)": 15.44, "r²SCAN-D4": 16.09, "B2GP-PLYP-D3(BJ)": 17.45, "CCSD(T)": 16.22}, "agreement": "They agree on its sign, and span 2.10 eV (14% of ωB97M-V's).", "of_which_eV": {"zero-point": -0.17, "spin–orbit": 0.0}, "dissociation_energy_of_Co(SiH3)(CO)3⁺_into_these_in_ωB97M-V_eV": 8.23}, {"dissociative attachment": "e⁻ + Co(SiH3)(CO)3 → Co(SiH3)(CO)2⁻ + CO", "eV": {"ωB97M-V": -0.61, "PBE0-D3(BJ)": -0.44, "r²SCAN-D4": 0.0, "B2GP-PLYP-D3(BJ)": 2.11, "CCSD(T)": 0.14}, "agreement": "They disagree on its sign, and span 2.72 eV (446% of ωB97M-V's).", "of_which_eV": {"zero-point": -0.18, "spin–orbit": -0.01}, "dissociation_energy_of_Co(SiH3)(CO)3⁻_into_these_in_ωB97M-V_eV": 1.46}, {"ion pair": "e⁻ + Co(SiH3)(CO)3 → Co(SiH3)(CO)2⁻ + CO⁺ + e⁻", "eV": {"ωB97M-V": 13.6, "PBE0-D3(BJ)": 13.54, "r²SCAN-D4": 13.83, "B2GP-PLYP-D3(BJ)": 16.13, "CCSD(T)": 14.14}, "agreement": "They agree on its sign, and span 2.59 eV (19% of ωB97M-V's).", "of_which_eV": {"zero-point": -0.18, "spin–orbit": -0.01}}]}], "notes": ["In ωB97M-V the lowest dissociative ionisation here is e⁻ + Co(SiH3)(CO)3 → Co(SiH3)(CO)2⁺ (rearranged) + CO + 2 e⁻, at 8.15 eV. It's the lowest in the other methods too.", "Of the thresholds given, the lowest whose ion keeps its own bonds is e⁻ + Co(SiH3)(CO)3 → Co(CO)3⁺ + SiH3 + 2 e⁻, at 8.85 eV.", "In ωB97M-V the lowest dissociative attachment here is e⁻ + Co(SiH3)(CO)3 → Co(SiH3)(CO)2⁻ + CO, at -0.61 eV. Another is lower in B2GP-PLYP-D3(BJ)."]}, "structures": [{"species": "Co(SiH3)(CO)3", "spin": "singlet", "spins_relaxed": ["singlet", "triplet"], "electronic_energies_of_other_low_spins_over_this_one_eV": {"triplet": {"ωB97M-V": 0.33, "PBE0-D3(BJ)": 0.39, "r²SCAN-D4": 0.87, "B2GP-PLYP-D3(BJ)": 2.28}}, "in_ωB97X-D3(BJ)": {"parts": [{"part": "Co", "count": 1, "Hirshfeld_charge_e": -0.11}, {"part": "SiH3", "count": 1, "distances_Å": {"Co–Si": 2.115}, "Hirshfeld_charge_e": 0.13}, {"part": "CO", "count": 2, "distances_Å": {"Co–C": 1.767}, "Hirshfeld_charge_e": -0.03}, {"part": "CO", "count": 1, "distances_Å": {"Co–C": 1.799}, "Hirshfeld_charge_e": 0.03}], "angles_degrees": {"C–Co–C": [100, 129], "C–Co–Si": [91, 92, 154]}, "zero_point_energy_eV": 1.38, "atoms_Å": "Co 0.000 0.000 0.000; Si 1.118 -1.659 -0.686; H 1.618 -2.777 0.150; H -0.467 -1.583 -0.697; H 1.680 -1.831 -2.047; C 0.582 -0.240 1.651; O 0.996 -0.345 2.708; C 0.654 1.030 -1.279; O 1.111 1.725 -2.057; C -1.529 0.882 0.344; O -2.501 1.428 0.557"}}, {"species": "Co(SiH3)(CO)3⁺", "spin": "doublet", "⟨S²⟩_in_ωB97M-V": 0.79, "spins_relaxed": ["doublet", "quartet"], "starts_relaxed": {"by the learned potential": 40, "by DFT": 6}, "in_ωB97X-D3(BJ)": {"parts": [{"part": "Co", "count": 1, "Hirshfeld_charge_e": 0.2, "Hirshfeld_spin": 1.15}, {"part": "SiH3", "count": 1, "distances_Å": {"Co–Si": 2.392}, "Hirshfeld_charge_e": 0.21, "Hirshfeld_spin": -0.09}, {"part": "CO", "count": 1, "distances_Å": {"Co–C": 1.942}, "Hirshfeld_charge_e": 0.22, "Hirshfeld_spin": -0.01}, {"part": "CO", "count": 2, "distances_Å": {"Co–C": 1.852}, "Hirshfeld_charge_e": 0.19, "Hirshfeld_spin": -0.03}], "angles_degrees": {"C–Co–C": [99, 100, 161], "C–Co–Si": [80, 176]}, "zero_point_energy_eV": 1.373, "atoms_Å": "Co 0.000 0.000 0.000; Si 0.975 -1.926 1.028; H 0.035 -3.062 0.969; H 1.155 -1.412 2.405; H 2.258 -2.259 0.381; C -0.779 1.623 -0.731; O -1.223 2.560 -1.149; C 1.787 0.329 -0.362; O 2.863 0.551 -0.589; C -1.540 -0.850 0.586; O -2.482 -1.347 0.937"}}, {"species": "Co(SiH3)(CO)3⁻", "spin": "doublet", "⟨S²⟩_in_ωB97M-V": 0.78, "starts_relaxed": {"by the learned potential": 20, "by DFT": 3}, "in_ωB97X-D3(BJ)": {"parts": [{"part": "Co", "count": 1, "Hirshfeld_charge_e": -0.17, "Hirshfeld_spin": 0.75}, {"part": "SiH3", "count": 1, "distances_Å": {"Co–Si": 2.269}, "Hirshfeld_charge_e": -0.27, "Hirshfeld_spin": 0.02}, {"part": "CO", "count": 3, "distances_Å": {"Co–C": 1.766}, "Hirshfeld_charge_e": -0.18, "Hirshfeld_spin": 0.08}], "angles_degrees": {"C–Co–C": [120], "C–Co–Si": [90]}, "zero_point_energy_eV": 1.336, "atoms_Å": "Co 0.000 0.000 0.000; Si 0.230 -1.786 -1.381; H 1.638 -2.274 -1.610; H -0.474 -3.050 -0.957; H -0.272 -1.607 -2.791; C 0.760 -0.911 1.308; O 1.265 -1.591 2.093; C 0.992 0.974 -1.089; O 1.648 1.522 -1.867; C -1.752 -0.057 -0.214; O -2.882 -0.181 -0.421"}}], "notes_on_the_results": {"doubts": ["ωB97M-V is 1.23 eV from CCSD(T) for e⁻ + Co(SiH3)(CO)3 → Co(CO)3⁺ + SiH3⁻ + e⁻ (and over 0.35 eV for the vertical ionisation energy, the adiabatic ionisation energy and 9 more thresholds), so the main value is unsure.", "CCSD(T) is unsure, since its triples move it by 1.56 eV for e⁻ + Co(SiH3)(CO)3 → Co(CO)3⁺ + SiH3 + 2 e⁻ (and over 0.6 eV for the vertical ionisation energy, the adiabatic ionisation energy and 9 more thresholds).", "The double hybrid lies 2.30 eV outside the other functionals' range for e⁻ + Co(SiH3)(CO)3 → Co(SiH3)(CO)2⁻ + CO⁺ + e⁻ (and over 0.6 eV for the vertical ionisation energy, the adiabatic ionisation energy, the anion's vertical detachment energy, the adiabatic electron affinity, the vertical electron affinity and 10 more thresholds). Either side may be wrong, as where one determinant describes a species badly.", "In the reference determinant of CCSD(T), Co(SiH3)(CO)3⁺ is a mixture of spins (⟨S²⟩ is 0.93, against 0.75 for a pure doublet), which makes CCSD(T) and B2GP-PLYP-D3(BJ) less sure.", "In the reference determinant of CCSD(T), Co(SiH3)(CO)3⁻ is a mixture of spins (⟨S²⟩ is 0.97, against 0.75 for a pure doublet), which makes CCSD(T) and B2GP-PLYP-D3(BJ) less sure.", "In the reference determinant of CCSD(T), Co(CO)3 is a mixture of spins (⟨S²⟩ is 1.08, against 0.75 for a pure doublet), which makes CCSD(T) and B2GP-PLYP-D3(BJ) less sure.", "The methods disagree on the spin of Co(SiH3)(CO)2: the singlet is lower in r²SCAN-D4 and B2GP-PLYP-D3(BJ), by up to 0.77 eV. The relaxed Co(SiH3)(CO)2 is taken as the triplet in every method.", "In the reference determinant of CCSD(T), Co(SiH3)(CO)2⁺ is a mixture of spins (⟨S²⟩ is 1.10, against 0.75 for a pure doublet), which makes CCSD(T) and B2GP-PLYP-D3(BJ) less sure.", "In the reference determinant of CCSD(T), Co(SiH3)(CO)2⁻ is a mixture of spins (⟨S²⟩ is 1.16, against 0.75 for a pure doublet), which makes CCSD(T) and B2GP-PLYP-D3(BJ) less sure.", "In the reference determinant of B2GP-PLYP-D3(BJ), Co(SiH3)(CO)3⁺ at the neutral's structure is a mixture of spins (⟨S²⟩ is 1.04, against 0.75 for a pure doublet), which makes B2GP-PLYP-D3(BJ) less sure.", "In the reference determinant of CCSD(T), Co(SiH3)(CO)3⁻ at the neutral's structure is a mixture of spins (⟨S²⟩ is 1.06, against 0.75 for a pure doublet), which makes CCSD(T) and B2GP-PLYP-D3(BJ) less sure."]}, "run_times": ["ωB97X-D3(BJ) relaxations of a neutral species, with its vibrations, and its single points in four functionals and with spin–orbit coupling, and its ions at that structure, its Hartree–Fock orbitals and its dipole in small fields, in PySCF, 3 runs (7 to 11 atoms): 992 to 1,378 s each on 8 vCPUs (AMD EPYC).", "CCSD(T) in a quadruple-zeta basis, in PySCF, 12 runs (7 to 11 atoms): 573 to 8,645 s each on 32 vCPUs (AMD EPYC, Intel Xeon).", "search over the ions' shapes, conformers and spins, with the learned potential OrbMol-v2, 4 runs (4 to 11 atoms): 14 to 67 s each on 4 vCPUs (AMD EPYC, Intel Xeon).", "ωB97X-D3(BJ) relaxations of a cation, with its vibrations, and its single points in four functionals and with spin–orbit coupling, in PySCF, 3 runs (7 to 11 atoms): 854 to 1,488 s each on 8 vCPUs (AMD EPYC, Intel Xeon).", "ωB97X-D3(BJ) relaxations of an anion, with its vibrations, and its single points in four functionals and with spin–orbit coupling, in PySCF, 3 runs (7 to 11 atoms): 1,098 to 2,565 s each on 8 vCPUs (AMD EPYC, Intel Xeon).", "ωB97X-D3(BJ) relaxations of a neutral species, with its vibrations, and its single points in four functionals and with spin–orbit coupling, and its ions at that structure, its Hartree–Fock orbitals and its dipole in small fields, in PySCF, 2 runs (2 to 4 atoms): 21 to 38 s each on 4 vCPUs (AMD EPYC, Intel Xeon).", "CCSD(T) in a quadruple-zeta basis, in PySCF, 5 runs (2 to 4 atoms): 7 to 25 s each on 4 vCPUs (AMD EPYC).", "ωB97X-D3(BJ) relaxations of a cation, with its vibrations, and its single points in four functionals and with spin–orbit coupling, in PySCF, 2 runs (2 to 4 atoms): 26 to 35 s each on 4 vCPUs (AMD EPYC).", "ωB97X-D3(BJ) relaxations of an anion, with its vibrations, and its single points in four functionals and with spin–orbit coupling, in PySCF (4 atoms): 55 s on 4 vCPUs (AMD EPYC).", "search over shapes, conformers and spins, with the learned potential OrbMol-v2 (9 atoms): 32 s on 4 vCPUs (AMD EPYC).", "CCSD(T) in a quadruple-zeta basis, in PySCF, 6 runs (9 atoms): 1,639 to 2,894 s each on 16 vCPUs (AMD EPYC).", "ωB97X-D3(BJ) relaxations of a cation, with a single point in ωB97M-V, in PySCF (9 atoms): 88 s on 4 vCPUs (AMD EPYC).", "ωB97X-D3(BJ) relaxations of an anion, in PySCF (2 atoms): 14 s on 4 vCPUs (AMD EPYC)."]}